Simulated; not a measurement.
{"formula": "RbKHg2Br6", "space_group": "R3", "property": "relaxed structure and formation energy", "method": {"name": "r²SCAN+rVV10", "program": "dft"}, "notes": ["The values with spin–orbit coupling rest on a further run, with no atom moved. All the others leave it out.", "The hull is built from a list of measured and predicted phases of these elements, in the same method. Most of those were relaxed by a learned potential and then loosely by DFT, which in a few left the potential's cell as it was.", "A label such as Hg1 counts that element's sites, in the structure's order.", "The formation energy is relative to bcc Rb, bcc K, solid Hg and solid Br₂.", "Our list of phases has no other structure of this formula, so none was compared."], "caution": "Some of these results are doubtful; see the notes after them.", "values": {"formation_energy_eV_per_atom": -1.1, "energy_above_hull_meV_per_atom": 47, "cohesive_energy_eV_per_atom": 2.31, "band_gap_eV": 0.36, "gap_is_direct": true, "least_direct_gap_eV": 0.36, "density_g_per_cm3": 5.14, "volume_Å3_per_atom": 32.45, "magnetic_order": "none", "formation_energy_with_spin_orbit_eV_per_atom": -1.094, "band_gap_with_spin_orbit_eV": 0.33, "least_direct_gap_with_spin_orbit_eV": 0.33, "dimensions_of_bonding": 3, "is_polar": true, "nearest_neighbours_Å": {"Hg–Br": 2.77, "K–Br": 3.29, "Rb–Br": 3.37}, "neighbours": {"Rb": "9 Br (3 at 3.37, 3 at 3.78 and 3 at 3.93 Å) [3 more Br at 4.46 Å]", "K": "9 Br (3 at 3.29, 3 at 3.56 and 3 at 4.12 Å) [3 more Br at 4.57 Å]", "Hg1": "6 Br (3 at 2.77 and 3 at 2.82 Å) [HgBr₆ octahedron, angles 86 to 96°]", "Hg2": "6 Br (3 at 2.77 and 3 at 2.82 Å) [HgBr₆ octahedron, angles 85 to 95°]", "Br1": "2 Hg at 2.77 and 2.82 Å (153° apart), 1 K at 3.29 Å and 2 Rb at 3.78 and 3.93 Å", "Br2": "2 Hg at 2.77 and 2.82 Å (157° apart), 1 Rb at 3.37 Å and 2 K at 3.56 and 4.12 Å"}, "lowest_mixture_of_other_formulas": [{"formula": "KHgBr3", "space_group": "Pnma", "share_of_atoms": 0.5, "formation_energy_eV_per_atom": -1.136, "structure_is_by_analogy": true}, {"formula": "RbHgBr3", "space_group": "Pnma", "share_of_atoms": 0.5, "formation_energy_eV_per_atom": -1.157, "structure_is_by_analogy": true}], "energy_above_that_mixture_meV_per_atom": 47}, "structure": {"cell": {"a": 7.833, "c": 18.321}, "sites": [["Rb", "3a", 0, 0, 0], ["K", "3a", 0, 0, 0.4871], ["Hg", "3a", 0, 0, 0.2486], ["Hg", "3a", 0, 0, 0.7503], ["Br", "9b", 0.0038, 0.5835, 0.504], ["Br", "9b", 0.0056, 0.4333, 0.0047]], "relaxed_in": "r²SCAN+rVV10", "before_relaxation": {"source": "a calculated one from the Alexandria database", "space_group": "R3", "cell": {"a": 7.941, "c": 24.604}, "sites": [["Rb", "3a", 0, 0, 0], ["K", "3a", 0, 0, 0.5], ["Hg", "3a", 0, 0, 0.236], ["Hg", "3a", 0, 0, 0.7438], ["Br", "9b", 0.0072, 0.6408, 0.567], ["Br", "9b", 0.0128, 0.3808, 0.0725]]}}, "notes_on_the_results": {"notes": ["DFT reaches this structure both by itself and after a learned potential has taken the relaxation's first steps. No distortion of lower symmetry was looked for, except any that an order of spins or orbitals brings, so the crystal may be unstable against one.", "With a gap as narrow as this crystal's, r²SCAN+rVV10 can put the wrong valley lowest, as it does in Ge.", "The crystal's relaxation moved far from the starting structure.", "Through its 6 Br, each Hg shares corners with 6 Hg (Hg–Br–Hg 153 to 157°). That count leaves out Rb and K.", "No moments survive from a start with parallel spins.", "The band gap is direct, at Γ.", "Spin–orbit coupling changes the gap by at most a third, and on average narrows the direct gaps by under a third of the least one, so the bands are taken not to be inverted by it.", "In r²SCAN+rVV10, a gap as narrow as this crystal's is often half the real one, or less."], "on_the_method": {"known_error": "On compounds with a large volume per atom in our tests, it missed measured formation enthalpies by 0.06 eV per atom and volumes by 1.7% on average. Its competing phases and elements may have used any of our builds. Put on one zero, their energies agreed within 0.13 meV per atom in nine of ten, but about one magnetic run in fifty ended in another state."}}, "run_times": {"relaxation_and_ground_state": ["The learned potential PET-MAD, first guess at the structure, which DFT may not use (10 atoms): 14 s on 4 vCPUs (AMD EPYC).", "r²SCAN+rVV10 single point, 8 runs (10 atoms): from 9 s (50 k-points, light settings) to 40 s (128 k-points) on 4 vCPUs (Intel Xeon), summing to 3.1 min.", "r²SCAN+rVV10 relaxation, 3 runs (10 atoms): from 9 s (3×3×3 k-mesh, 2 steps) to 54 s (3×3×3 k-mesh, 12 steps) on 4 vCPUs (Intel Xeon), summing to 1.9 min.", "r²SCAN+rVV10 relaxation (10 atoms, 4×4×4 k-mesh, 4 steps): 11 s on 16 vCPUs (Intel Xeon).", "r²SCAN+rVV10 single point with band energies (10 atoms, 4×4×4 k-mesh, bands at 80 k-points): 19 s on 16 vCPUs (Intel Xeon).", "r²SCAN+rVV10 single point with band energies, 2 runs (10 atoms, 4×4×4 k-mesh): 19 s (bands at 3 k-points) and 26 s (bands at 18 k-points) on 4 vCPUs (Intel Xeon).", "r²SCAN+rVV10+SOC single point with band energies, 2 runs (10 atoms, 50 k-points): 11 s (bands at 10 k-points) and 21 s (with a search for the band edges over many further k-points) on 16 vCPUs (Intel Xeon).", "Together these used 41 vCPU-minutes."]}}